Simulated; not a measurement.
{"formula": "KPb2NpBr8", "space_group": "P2/m", "property": "Mössbauer parameters", "of": {"nucleus": "237Np"}, "method": {"name": "r²SCAN", "program": "dft", "known_error": "In our tests its isomer shifts missed 6 measured ones by 6 mm/s on average, of a range of 92."}, "notes": ["The parameters are for atoms at rest. They are calculated with harder PAW data than usual. Velocities are for the γ ray of 59.54 keV. They are calculated without the U, on the structure and in the magnetic order that r²SCAN+U gave. The coupling is eQVzz, for the ground level's tabulated quadrupole moment Q of +3886 mb (Stone, IAEA, INDC(NDS)-0833, 2021).", "The isomer shift is against NpAl₂, from the density at the nucleus by a straight line that is fitted to the measured shifts of 6 sites. So few sites, of which only one is in a metal, make the known error itself unsure. The one of Np(VI) was missed by 16 mm/s when it was left out of the fit. We haven't compared this nucleus's calculated couplings with measured ones.", "Spin–orbit coupling is left out, which can move the gradients at and beside Pb and Np. In our tests it moved some heavy elements' by next to nothing, and Bi's in Bi₂Se₃ by over half.", "The gradients are those of the magnetic state, whose order, uneven filling of the orbitals or slight distortion can give a site a gradient or an asymmetry that the structure's symmetry forbids.", "The remaining notes are on the crystal's structure and ground state.", "The ground state's moments on neptunium are the spins alone, without the orbital moments that spin–orbit coupling brings. The real moments on neptunium, and their order, may be quite different, or they may vanish.", "With spin–orbit coupling a gap in r²SCAN+U is usually too narrow, so it needn't be nearer the real one than the gap without.", "r²SCAN+U can choose the wrong magnetic order, or give one to a crystal that really has none."], "caution": "The crystal's structure or ground state is in some doubt; see the notes after the results.", "structure": {"cell": {"a": 6.942, "b": 9.184, "c": 7.168, "beta": 90.69}, "sites": [["K", "1a", 0, 0, 0], ["Pb", "2l", 0.5, 0.2456, 0.5], ["Np", "1b", 0, 0.5, 0], ["Br", "2m", 0.2643, 0, 0.6332], ["Br", "2n", 0.2418, 0.5, 0.6663], ["Br", "4o", 0.2501, 0.2741, 0.1497]], "relaxed_in": "r²SCAN+U (U = 1 eV on Np)", "starting_structure": "a calculated one from the Alexandria database"}, "values": {"sites": {"Np": {"isomer_shift_mm_per_s": 29, "quadrupole_coupling_mm_per_s": null}}}, "ground_state": {"method": "r²SCAN+U", "program": "dft", "energy_above_hull_meV_per_atom": 42, "magnetic_order": "ferromagnetic", "kind_of_order_is_decided_in_this_method": false}, "notes_on_the_results": {"notes": ["At Np the calculation gives a quadrupole coupling eQVzz of −17.27 mm/s, from Vzz = −8.83 at 50° to its shortest bond (to Br) and η = 0.89, with Vzz in 10²¹ V/m².", "No quadrupole coupling is given as a value, since the f shell may be partly filled, and this calculation can't be relied on for which of its orbitals are filled.", "No hyperfine field is given, since at Np it usually comes mostly from the 5f electrons' orbital moment, which needs spin–orbit coupling.", "The remaining notes are on the crystal's structure and ground state.", "The magnetic order is undecided, since the lowest states are too close to rank with confidence.", "The gap depends on the order: in r²SCAN+U and on the same k-points, another state, with opposed spins and no net moment, has a gap that is 0.09 eV wider.", "The electrons with a U may settle in several states, and this is the lowest that a search found in this cell."]}, "run_times": {"this_property": ["r²SCAN single point (12 atoms, 24 k-points, spin-polarised): 87 s on 4 vCPUs (Intel Xeon).", "r²SCAN single point (12 atoms, 96 k-points, spin-polarised): 24 s on 16 vCPUs (AMD EPYC).", "r²SCAN single point with electric field gradients (12 atoms, 96 k-points, spin-polarised, 800 eV cutoff): 48 s on 16 vCPUs (AMD EPYC).", "Together these used 25 vCPU-minutes."]}}